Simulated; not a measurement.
{"formula": "ZnGa3ON3", "space_group": "P1", "property": "orbital make-up of the electronic states", "method": {"name": "r²SCAN, with Löwdin's projections of the states", "program": "our DFT code", "known_error": "In our tests on 61 crystals, our DFT code and VASP agreed within 0.05 eV on a centre and 1 point on a share nine times in ten, but another choice of orbitals often changes a share by 10 to 60% of itself, and typically moves a centre by 0.1 eV, or by 0.3 for an early metal's d and 0.7 for a metal's p."}, "notes": ["Our DFT code projects the states on free atoms' orbitals, made orthogonal by Löwdin's method, and our own script averages over energy, so counts and shares are approximate.", "A shell's centre is the mean energy of the middle 80% of its filled states, over all its element's atoms, and its marks are the means around their 10% and 90% points. Its count includes its share of the bonds, so a formally empty shell has one too.", "What a shell has below the lowest energy that is counted, as in the 2s bands of N, O and F, is left out, so its count can be short.", "In our tests against measurement (in arXiv:1505.05245 and arXiv:2007.11150), r²SCAN put the d states of Zn and Cd 1.6 to 3.2 eV too high.", "Energies are from the Fermi level, and states are counted down to −12 eV, or −17 for Zn 3d and Ga 4s. A shell may have gaps between its marks, so its centre is a mean and needn't be a level. Weight in a distant band can pull a mark far out, and the centre too.", "Densities of states are of both spins, and are converged to about 5%, except beside narrow peaks and in dips. Those at the Fermi level are averaged over about 0.1 eV, so beside a steep edge they take in its tail.", "The rest of the states lies in shells that aren't named, such as most elements' outer s, or in no orbital, as between the atoms. Most metals' empty p shells aren't projected on, so their neighbours' counts and shares take in part of that weight."], "caution": "The crystal's structure or ground state is in some doubt; see the notes after the results.", "values": {"filled_shells": {"Zn 3d": {"electrons_per_atom": 9.9, "centre_eV": -6.21, "lower_mark_eV": -7.5, "upper_mark_eV": -4.1}, "Ga 4s": {"electrons_per_atom": 0.7, "centre_eV": -7.73, "lower_mark_eV": -14.0, "upper_mark_eV": -4.4}, "Ga 4p": {"electrons_per_atom": 0.9, "centre_eV": -5.02, "lower_mark_eV": -7.8, "upper_mark_eV": -2.6}, "O 2p": {"electrons_per_atom": 5.0, "centre_eV": -5.86, "lower_mark_eV": -8.4, "upper_mark_eV": -3.2}, "N 2p": {"electrons_per_atom": 4.4, "centre_eV": -4.08, "lower_mark_eV": -7.3, "upper_mark_eV": -1.8}}, "states_at_the_fermi_level_per_eV_per_atom": 0.005, "mean_states_per_eV_per_atom_in_ranges_from_the_fermi_level": {"−1.5 to 0 eV": 0.084, "−0.3 to 0 eV": 0.037, "0 to 0.3 eV": 0.003, "0 to 1.5 eV": 0.016}, "shares_at_the_fermi_level_percent": {"N 2p": 77, "Zn 3d": 11, "Ga 4s": 3, "Ga 4p": 2, "the rest": 6}, "states_at_the_fermi_level_per_eV_per_atom_of_its_element": {"Zn 3d": 0.004, "Ga 4s": 0.0, "Ga 4p": 0.0, "O 2p": 0.0, "N 2p": 0.01}}, "structure": {"cell": {"a": 6.416, "b": 6.419, "c": 10.4, "alpha": 90.01, "beta": 90.01, "gamma": 119.99}, "sites": [["Zn", "1a", 0, 0, 0], ["Zn", "1a", 0.0006, 0.4997, 0.0031], ["Zn", "1a", 0.1775, 0.8383, 0.7593], ["Zn", "1a", 0.6574, 0.8277, 0.7571], ["Ga", "1a", 0.0057, 0.01, 0.4845], ["Ga", "1a", 0.1679, 0.8331, 0.2332], ["Ga", "1a", 0.1686, 0.3346, 0.2336], ["Ga", "1a", 0.1763, 0.3361, 0.7429], ["Ga", "1a", 0.4975, 0.4923, 0.4859], ["Ga", "1a", 0.4978, 0.497, 0.9951], ["Ga", "1a", 0.5011, 0.0013, 0.9938], ["Ga", "1a", 0.5058, 0.0098, 0.4855], ["Ga", "1a", 0.6576, 0.326, 0.7445], ["Ga", "1a", 0.6659, 0.8318, 0.2355], ["Ga", "1a", 0.667, 0.3339, 0.2362], ["Ga", "1a", 0.9961, 0.4918, 0.4857], ["O", "1a", 0.005, 0.0114, 0.7873], ["O", "1a", 0.1671, 0.834, 0.5434], ["O", "1a", 0.6687, 0.8345, 0.5417], ["O", "1a", 0.9949, 0.4873, 0.7872], ["N", "1a", 0.0003, 0.9994, 0.3029], ["N", "1a", 0.0009, 0.5006, 0.303], ["N", "1a", 0.1688, 0.3358, 0.5532], ["N", "1a", 0.1747, 0.3365, 0.0526], ["N", "1a", 0.1763, 0.8382, 0.0516], ["N", "1a", 0.4976, 0.4904, 0.8035], ["N", "1a", 0.5011, 0.5006, 0.3037], ["N", "1a", 0.5006, 0.9995, 0.3041], ["N", "1a", 0.5099, 0.0111, 0.805], ["N", "1a", 0.6583, 0.8279, 0.0526], ["N", "1a", 0.6595, 0.3299, 0.0539], ["N", "1a", 0.6684, 0.3353, 0.5536]], "relaxed_in": "r²SCAN", "starting_structure": "a calculated one from the Open Quantum Materials Database"}, "ground_state": {"method": "r²SCAN", "program": "our DFT code", "energy_above_hull_meV_per_atom": 82, "magnetic_order": "none"}, "notes_on_the_results": {"notes": ["Within 1.5 eV of the Fermi level the density of states, per eV and atom and averaged over about 0.1 eV, is highest (0.22) at the lower end of that range. Within 1.5 eV of the Fermi level it is lowest (0.002) at +0.10 eV.", "The remaining notes are on the crystal's structure and ground state.", "The ground state's bands, in r²SCAN, touch or overlap only slightly, and that functional can close a real gap."]}, "run_times": {"this_property": ["Our DFT code, r²SCAN single point with density of states (32 atoms, 196 k-points, 1,008-point k-mesh for the density of states): 13 min on 16 vCPUs (AMD EPYC)."]}}